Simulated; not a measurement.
{"formula": "Mg4IrPtAl2", "space_group": "P-6m2", "property": "relaxed structure and formation energy", "method": {"name": "r²SCAN", "program": "dft", "known_error": "On alloys and other crystals with few anions or none in our tests, it missed measured formation enthalpies by 0.05 eV per atom and volumes by 1.5% on average. Its competing phases and elements may have used any of our builds. Put on one zero, their energies agreed within 0.13 meV per atom in nine of ten, but about one magnetic run in fifty ended in another state."}, "notes": ["A learned potential took the relaxation's first steps, and DFT finished it. No distortion of lower symmetry was looked for, except any that an order of spins or orbitals brings, so the crystal may be unstable against one.", "The values with spin–orbit coupling rest on a further run, with no atom moved. All the others leave it out.", "The hull is built from a list of measured and predicted phases of these elements, in the same method. Most of those were relaxed by a learned potential and then loosely by DFT, which in a few left the potential's cell as it was.", "In our tests the cohesive energies of 22 transition metals missed by 0.4 eV per atom on average, and a compound carries its elements' errors in proportion.", "The states at the Fermi level are averaged over about 0.1 eV.", "A label such as Mg1 counts that element's sites, in the structure's order.", "The formation energy is relative to hcp Mg, fcc Ir, fcc Pt and fcc Al.", "Our list of phases has no other structure of this formula, so none was compared."], "values": {"formation_energy_eV_per_atom": -0.657, "energy_above_hull_meV_per_atom": 3, "cohesive_energy_eV_per_atom": 4.01, "band_gap_eV": 0.0, "states_at_fermi_level_per_eV_per_atom": 0.44, "unenhanced_sommerfeld_coefficient_mJ_per_K2_per_mol_of_atoms": 1.04, "density_g_per_cm3": 6.36, "volume_Å3_per_atom": 17.58, "magnetic_order": "none", "formation_energy_with_spin_orbit_eV_per_atom": -0.651, "band_gap_with_spin_orbit_eV": 0.0, "states_at_fermi_level_with_spin_orbit_per_eV_per_atom": 0.45, "dimensions_of_bonding": 3, "is_polar": false, "nearest_neighbours_Å": {"Ir–Al": 2.5, "Pt–Al": 2.5, "Mg–Ir": 2.84, "Mg–Mg": 2.86}, "neighbours": {"Mg1": "1 Ir at 2.84 Å, 4 Mg (3 at 2.86 and 1 at 2.98 Å), 3 Pt at 2.91 Å and 3 Al at 2.91 Å", "Mg2": "4 Mg (3 at 2.86 and 1 at 2.90 Å), 1 Pt at 2.88 Å, 3 Al at 2.89 Å and 3 Ir at 2.89 Å", "Ir": "3 Al at 2.50 Å and 8 Mg (2 at 2.84 and 6 at 2.89 Å)", "Pt": "3 Al at 2.50 Å and 8 Mg (2 at 2.88 and 6 at 2.91 Å)", "Al1": "3 Ir at 2.50 Å and 6 Mg at 2.89 Å", "Al2": "3 Pt at 2.50 Å and 6 Mg at 2.91 Å"}, "lowest_mixture_of_other_formulas": [{"formula": "Mg2IrAl", "space_group": "P6_3/mmc", "share_of_atoms": 0.5, "formation_energy_eV_per_atom": -0.562, "structure_is_from": "Alexandria"}, {"formula": "Mg2PtAl", "space_group": "P6_3/mmc", "share_of_atoms": 0.5, "formation_energy_eV_per_atom": -0.759, "structure_is_from": "OQMD"}], "energy_above_that_mixture_meV_per_atom": 3}, "structure": {"cell": {"a": 4.328, "c": 8.666}, "sites": [["Mg", "2g", 0, 0, 0.328], ["Mg", "2h", "1/3", "2/3", 0.1672], ["Ir", "1a", 0, 0, 0], ["Pt", "1d", "1/3", "2/3", 0.5], ["Al", "1e", "2/3", "1/3", 0], ["Al", "1f", "2/3", "1/3", 0.5]], "relaxed_in": "r²SCAN", "before_relaxation": {"source": "a calculated one from the Open Quantum Materials Database", "space_group": "P-6m2", "cell": {"a": 4.365, "c": 8.648}, "sites": [["Mg", "2g", 0, 0, 0.3271], ["Mg", "2h", "1/3", "2/3", 0.168], ["Ir", "1a", 0, 0, 0], ["Pt", "1d", "1/3", "2/3", 0.5], ["Al", "1e", "2/3", "1/3", 0], ["Al", "1f", "2/3", "1/3", 0.5]]}}, "notes_on_the_results": {"notes": ["The relaxed crystal is itself among the listed phases, one from OQMD.", "No moments survive from a start with parallel spins."]}, "run_times": {"relaxation_and_ground_state": ["The learned potential PET-MAD, first guess at the structure, which DFT may not use (8 atoms): 12 s on 4 vCPUs (AMD EPYC).", "r²SCAN single point, 4 runs (8 atoms): from 9 s (256 k-points, light settings) to 15 s (864 k-points) on 4 vCPUs (AMD EPYC), summing to 48 s.", "r²SCAN relaxation (8 atoms, 405 k-points, 6 steps): 19 s on 4 vCPUs (AMD EPYC).", "r²SCAN relaxation (8 atoms, 864 k-points, 4 steps): 14 s on 16 vCPUs (AMD EPYC).", "r²SCAN single point with band energies (8 atoms, 405 k-points, bands at 147 k-points): 23 s on 4 vCPUs (AMD EPYC).", "r²SCAN single point with density of states (8 atoms, 196 k-points, 1,568-point k-mesh for the density of states): 20 s on 4 vCPUs (AMD EPYC).", "r²SCAN+SOC single point with density of states (8 atoms, 196 k-points, 1,568-point k-mesh for the density of states): 18 s on 16 vCPUs (AMD EPYC).", "Together these used 17 vCPU-minutes."]}}